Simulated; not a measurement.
{"formula": "Co2HfGe", "space_group": "Fm-3m", "property": "magnetocrystalline anisotropy and orbital moments", "method": {"name": "r²SCAN with spin–orbit coupling, by second variation with a local stand-in for r²SCAN's exchange–correlation kernel in the spins' response", "program": "dft", "known_error": "We haven't tested its orbital moments against measurements."}, "notes": ["Orbital moments are means over a site's atoms, within atomic spheres, in second variation, and positive where parallel to the atom's spin.", "The finest k-mesh has 729 points, with 43 empty bands and a smearing of 0.1 eV.", "The remaining notes are on the crystal's structure and ground state.", "r²SCAN puts the magnetic metals Cr, Fe and Co too low in energy beside many of their compounds, so one that has been made can seem unstable, most of all where that element is among its competing phases.", "r²SCAN can give a metal moments that are too large, or that the real one lacks, and can choose the wrong order."], "values": {"anisotropy_constant_MJ_per_m3": null, "spin_magnetisation_T": 0.43, "orbital_moments_μB": {"spins along a": {"Co": 0.046, "Hf": -0.009}}}, "structure": {"cell": {"a": 5.997}, "sites": [["Co", "8c", 0.25, 0.25, 0.25], ["Hf", "4a", 0, 0, 0], ["Ge", "4b", 0.5, 0.5, 0.5]], "relaxed_in": "r²SCAN", "starting_structure": "a calculated one from the Alexandria database"}, "ground_state": {"method": "r²SCAN", "program": "dft", "energy_above_hull_meV_per_atom": 40, "magnetic_order": "ferromagnetic"}, "notes_on_the_results": {"notes": ["Spin–orbit coupling is added to the collinear state by second variation. In r²SCAN the spin moments within atomic spheres are Co 1.19, Hf −0.13, Ge 0.04 μB.", "The crystal and its order are cubic, so to second order in the coupling no direction is favoured. The fourth-order constant that is left isn't calculated. In a metal it is usually some hundredths of a MJ/m³, but can be much more where an atom has a large orbital moment."]}, "run_times": {"this_property": ["r²SCAN single point with force-theorem magnetic anisotropy (4 atoms, 9×9×9 k-mesh, spin-polarised): 11 s on 4 vCPUs (AMD EPYC)."]}}